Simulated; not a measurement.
{"formula": "Ba2In2Se5", "space_group": "Pbca", "property": "relaxed structure and ground state", "method": {"name": "PBEsol", "program": "dft", "in_general": "The crystal is relaxed with density functional theory in a plane-wave PAW code, using PBEsol, a GGA functional, with spin. DFT starts from a learned potential's guess (PET-MAD or PET-OMat) where that lies near the starting structure, and from the starting structure too where the guess goes far. A few collinear magnetic orders are tried wherever a moment survives, and the relaxation keeps the starting symmetry unless such an order lowers it. All this is at 0 K, for perfectly ordered crystals, without zero-point energy, spin–orbit coupling, a Hubbard U or long-range dispersion forces."}, "values": {"volume_Å3_per_atom": 30.06, "density_g_per_cm3": 5.52, "formation_energy_eV_per_atom": -1.262, "band_gap_eV": 1.38, "least_direct_gap_eV": 1.38, "magnetic_order": "none"}, "structure": {"cell": {"a": 12.208, "b": 13.54, "c": 13.095}, "sites": [["Ba", "8c", 0.0047, 0.1915, 0.031], ["Ba", "8c", 0.2498, 0.6886, 0.7457], ["In", "8c", 0.0601, 0.553, 0.1932], ["In", "8c", 0.2291, 0.0288, 0.4656], ["Se", "8c", 0.0021, 0.7308, 0.2166], ["Se", "8c", 0.0685, 0.5746, 0.8937], ["Se", "8c", 0.0878, 0.0259, 0.8761], ["Se", "8c", 0.2316, 0.0434, 0.1474], ["Se", "8c", 0.2426, 0.2156, 0.4889]], "relaxed_in": "PBEsol", "starting_structure": "a measured one from the Crystallography Open Database", "before_relaxation": {"space_group": "Pbca", "cell": {"a": 12.225, "b": 13.657, "c": 13.182}, "sites": [["Ba", "8c", 0.0049, 0.1926, 0.0299], ["Ba", "8c", 0.2496, 0.6904, 0.744], ["In", "8c", 0.0602, 0.5511, 0.1957], ["In", "8c", 0.2281, 0.0267, 0.4651], ["Se", "8c", 0.0022, 0.7264, 0.2174], ["Se", "8c", 0.0675, 0.5734, 0.8928], ["Se", "8c", 0.0906, 0.0261, 0.876], ["Se", "8c", 0.2334, 0.0431, 0.1449], ["Se", "8c", 0.2403, 0.2113, 0.4874]]}}, "measured": ["Measured at an unlisted temperature: a = 12.225 Å, b = 13.657 Å and c = 13.182 Å (Eisenmann and Hofmann, Zeitschrift für anorganische und allgemeine Chemie 580, 151, 1990; COD 1539701). The relaxed volume is 1.6% smaller. In the measured cell, the relaxed fractional coordinates put every atom within 0.07 Å of its measured place."], "notes_on_the_results": {"notes": ["Relaxed Ba₂In₂Se₅: space group Pbca, 72 atoms in the primitive cell, 30.06 Å³ per atom, 5.52 g/cm³", "Neighbours: Ba1 has 8 Se at 3.19 to 3.74 Å. Ba2 has 8 Se (7 at 3.24 to 3.44 and 1 at 3.86 Å) [1 more Se at 4.57 Å]. In1 and In2 have 4 Se at 2.53 to 2.64 Å [InSe₄, with angles of 94 to 129°]. Se1 and Se5 have 1 In at 2.53 to 2.55 Å and 4 Ba at 3.21 to 3.44 Å. Se2 has 2 In at 2.59 and 2.60 Å (105° apart) and 2 Ba at 3.32 and 3.43 Å. Se3 has 2 In at 2.63 and 2.64 Å (113° apart) and 3 Ba (1 at 3.19, 1 at 3.38 and 1 at 3.42 Å). Se4 has 2 In at 2.62 Å (93° apart) and 3 Ba (1 at 3.40, 1 at 3.74 and 1 at 3.86 Å). The shortest In–In distance is 3.79 Å.", "Formation energy: −1.262 eV per atom, from bcc Ba (space group Im-3m), tetragonal In (space group I4/mmm) and trigonal Se (space group P3_121).", "Magnetism: no moments survive from a start with parallel spins.", "Band gap (PBEsol): 1.38 eV, direct, at Γ."]}, "run_times": {"this_calculation": ["The learned potential PET-MAD, first guess at the structure, which DFT may not use (72 atoms): 16 s on 4 vCPUs (Intel Xeon).", "PBEsol single point, 2 runs (72 atoms): 51 s (3×3×3 k-mesh) and 98 s (4 k-points, spin-polarised) on 16 vCPUs.", "PBEsol relaxation (72 atoms, 4 k-points, 6 steps): 36 s on 16 vCPUs (AMD EPYC).", "PBEsol single point with band energies, 2 runs (72 atoms, 4 k-points): 41 s (bands at 5 k-points) and 5.0 min (bands at 42 k-points) on 16 vCPUs (Intel Xeon).", "Together these used 2.4 vCPU-hours."]}}